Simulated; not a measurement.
{"material": "amorphous SiO₂/largely crystalline HfO₂ with an oxide layer of 75% Sc and 25% C", "family": "dipole layers between amorphous silica and largely crystalline hafnia", "design": {"dopant": "Sc", "codopant": "C", "share": 25}, "added_cations_1e14_per_cm2": {"C": 1.81, "Sc": 5.44}, "method": "Learned potentials made this structure. NEP89 quenched the two films, and PET-MAD relaxed them, and then, with every mass set to 25 u, melted the middle of the stack at 5000 K, held it at 3200 K for 4.5 ps, cooled it to 1400 K in 9 ps and then to 100 K, and relaxed it. r²SCAN at 500 eV (PAW, Γ point, dipole correction) then relaxed it for up to 12 steps, towards 0.12 eV/Å. Atoms tagged 0 stayed where the potentials put them, and those tagged 2 moved as one body. The undoped stacks' and crystalline oxides' values were calculated beforehand in the DFT code, with the same PAW files. A threshold shift is the vacuum step of a blank, which is the same stack with a layer of HfO₂, less this stack's. In trials with C alone, no chain of bonds joined the silica to the hafnia in 12 of 16 cells. The shift of such a cell is that of two separate faces with the oxide between them, and not of a bonded gate stack. About half of the carbon was free CO₂.", "check_against_measurements": "This method missed its check: for six elements, differences between mean shifts were 0.32 V off, where 0.25 was allowed and predicting no change gives 0.44. That supports a large change's direction, and not its size. The other quantities are unchecked. No measured shift was compared for C. Measured with Sc alone, in other stacks: −0.05 V for a whole film of its oxide, with fixed charge taken out (Adachi et al., ECS Transactions 11(4), 157, 2007).", "limits": "There is no silicon channel, gate metal or fixed charge, and the layer was put at the interface by hand. The potentials have no explicit long-range electrostatics. PET-MAD's energies favour large dipoles more than r²SCAN's do, so it probably exaggerates differences between layers. The slab's free faces can set its gap. The melt's height is fixed by an assumed volume for each oxide, which the added thickness mostly repeats.", "note": "This is one small glass. Its step scatters from glass to glass by 0.6 to 1.2 V, depending on the layer, so only the mean of many is a prediction. A state's shares are as the DFT code divides it among the atoms, and another division would give other shares.", "zero_of_the_shifts": "The blank only adds HfO₂ to HfO₂, which should shift nothing, yet its vacuum step lies 0.26 ± 0.05 V from that of the stack with no layer, for an unknown cause. So the zero of these shifts is unsure by about that much, and those from the blank were mostly more negative than the measured ones. This layer's mean shift is negative from the blank and positive from the stack with no layer, so the calculation doesn't show which way it moves a threshold.", "threshold_shift_of_all_cells_V": {"mean": -0.112, "standard_error": 0.085, "cells": 128, "mean_from_the_stack_with_no_layer": 0.152}, "r2SCAN": {"vacuum_step_hafnia_less_silica_eV": -0.699, "slab_gap_eV": 3.853, "highest_filled_state_shares": {"O": 0.96, "Si": 0.0, "Hf": 0.04, "Sc": 0.0, "C": 0.0}, "lowest_empty_state_shares": {"O": 0.24, "Si": 0.01, "Hf": 0.08, "Sc": 0.63, "C": 0.05}, "threshold_shift_V": -1.228, "largest_force_left_eV_per_angstrom": 0.258, "dopants": {"C": {"effective_coordination_number": 2.89, "oxygen_bond_angstrom": 1.277, "share_of_its_oxygens_on_Si": 0.33, "share_of_its_oxygens_on_Hf": 0.5}, "Sc": {"effective_coordination_number": 5.05, "oxygen_bond_angstrom": 2.097, "share_of_its_oxygens_on_Si": 0.56, "share_of_its_oxygens_on_Hf": 0.56}}, "Si_O_Si_bridges": 37, "oxygens_on_one_Si": 22, "O_O_bonds": 0}, "structure_from_the_learned_potentials": {"cell_angstrom": [10.5, 10.5, 29.0], "elements": "O O O O Si O O Si Si Si O O Si O O O O Si Si O O O O O Si Si O Si O O O O O Si Si Si O Si Si Si Si O O O O O O Si O O O O O O O O O O Si Si Si O O Si O O Si O O O Si O O O O O Hf O O Hf O O O O Hf O O O O O O O Hf O Hf O Hf O O Hf O O Hf Hf Hf Hf O Hf Hf O O Hf O O Hf O O O O O O Hf Hf O Hf O O O O O Hf Hf Hf O O Hf O Hf O O Hf O O O Sc O O O O O O O Sc Sc C O Sc O Sc Sc O O O C O", "tags": "101101000001100010010001011001010111111110001101100101011110111010010001211112222122122111112211122211121112211212122121211121121212222212211222111111111111111111111", "positions_angstrom": [[0.144, 5.88, 10.7], [8.428, 9.501, 7.447], [1.324, 2.522, 9.574], [4.312, 5.668, 12.578], [6.46, 1.243, 5.97], [6.638, 9.404, 14.576], [7.334, 5.438, 5.687], [0.918, 10.482, 6.485], [5.293, 10.36, 8.215], [8.407, 6.592, 6.146], [3.147, 2.494, 6.054], [7.833, 4.165, 12.999], [6.621, 7.831, 11.114], [2.041, 4.934, 6.024], [6.105, 4.55, 7.937], [6.341, 0.931, 7.563], [5.332, 0.039, 9.793], [0.314, 2.493, 8.297], [7.405, 8.448, 8.142], [2.086, 1.214, 11.811], [0.814, 1.424, 7.207], [8.409, 8.034, 5.315], [5.873, 8.886, 7.754], [4.916, 5.28, 10.05], [0.693, 5.272, 6.891], [3.416, 0.716, 12.628], [4.815, 1.205, 11.912], [3.574, 0.929, 6.099], [9.287, 2.164, 8.69], [5.123, 2.706, 9.729], [3.861, 0.274, 7.574], [1.733, 9.822, 15.124], [2.281, 0.068, 5.587], [0.552, 9.445, 9.236], [4.207, 6.256, 11.092], [1.125, 0.431, 18.342], [10.016, 5.254, 13.272], [1.239, 6.53, 9.734], [8.689, 2.397, 10.218], [8.92, 4.497, 14.246], [2.468, 8.747, 14.084], [7.872, 6.982, 7.638], [10.147, 10.115, 5.536], [5.003, 0.852, 5.3], [7.339, 1.525, 10.658], [2.611, 6.274, 10.66], [0.218, 3.897, 7.556], [5.709, 1.436, 10.563], [1.439, 7.564, 13.732], [9.927, 5.966, 6.12], [1.153, 6.205, 8.119], [6.208, 7.342, 13.93], [7.592, 0.254, 5.31], [3.173, 9.579, 12.862], [3.555, 4.084, 8.064], [8.227, 3.932, 10.198], [5.01, 7.672, 10.897], [7.691, 5.307, 15.044], [1.095, 2.401, 11.201], [6.264, 4.364, 6.305], [3.67, 7.405, 16.543], [10.271, 10.488, 9.999], [1.163, 8.145, 9.879], [4.898, 4.13, 8.978], [9.939, 2.273, 11.334], [6.743, 2.852, 5.856], [3.355, 4.049, 6.438], [1.584, 3.719, 11.982], [0.94, 9.397, 7.689], [4.732, 4.597, 5.75], [8.635, 9.6, 5.838], [7.413, 8.379, 9.795], [4.517, 9.672, 21.884], [3.33, 4.453, 19.855], [9.338, 2.837, 14.791], [5.891, 3.14, 19.338], [0.438, 3.314, 16.57], [7.286, 0.926, 23.644], [1.988, 9.67, 21.678], [0.746, 2.672, 23.266], [7.285, 7.928, 23.656], [3.286, 7.778, 19.866], [7.285, 4.421, 23.65], [4.842, 4.426, 23.692], [2.826, 0.867, 15.935], [4.842, 7.92, 23.695], [4.521, 2.674, 21.879], [8.678, 7.955, 19.992], [8.476, 1.172, 19.876], [8.894, 4.172, 20.187], [7.936, 5.19, 18.182], [10.099, 6.626, 17.817], [5.991, 2.673, 23.273], [9.764, 9.672, 21.887], [4.087, 2.693, 19.174], [4.093, 2.661, 17.112], [7.779, 3.064, 18.84], [4.844, 0.925, 23.695], [7.237, 6.181, 21.695], [5.989, 9.672, 23.276], [0.647, 5.157, 19.746], [6.179, 9.708, 18.848], [5.841, 2.18, 15.694], [0.74, 6.173, 23.269], [4.14, 9.488, 19.231], [8.241, 9.81, 19.255], [3.948, 0.87, 19.996], [3.403, 7.922, 22.164], [5.985, 6.173, 23.276], [10.4, 9.88, 18.481], [9.708, 7.886, 15.664], [8.65, 7.924, 22.177], [2.092, 5.278, 14.679], [7.235, 9.674, 21.691], [8.413, 6.383, 16.584], [4.52, 6.174, 21.876], [10.098, 4.426, 23.697], [1.41, 1.655, 19.327], [2.039, 7.926, 23.642], [4.96, 0.419, 16.25], [9.766, 6.176, 21.883], [2.283, 5.976, 19.082], [6.294, 9.346, 16.69], [2.17, 7.213, 17.192], [3.406, 4.424, 22.161], [0.796, 1.065, 16.829], [8.164, 9.973, 17.207], [1.992, 2.675, 21.678], [1.864, 4.526, 17.407], [2.039, 4.419, 23.635], [3.386, 4.312, 15.797], [3.408, 0.923, 22.161], [8.654, 4.425, 22.176], [10.099, 0.924, 23.695], [9.768, 2.676, 21.883], [0.744, 9.67, 23.268], [2.618, 10.287, 17.973], [8.656, 0.924, 22.173], [2.039, 0.92, 23.632], [7.415, 1.727, 14.409], [9.283, 6.07, 19.484], [1.99, 6.179, 21.682], [10.097, 7.921, 23.7], [7.241, 2.678, 21.689], [1.496, 5.504, 12.667], [4.278, 5.919, 16.643], [9.297, 0.627, 14.842], [7.223, 6.429, 11.646], [3.634, 8.063, 15.056], [5.133, 3.856, 14.812], [9.976, 4.924, 15.723], [6.809, 8.905, 12.416], [8.828, 5.21, 11.446], [9.988, 9.766, 16.239], [8.655, 1.677, 14.663], [2.046, 2.698, 15.497], [6.178, 5.334, 13.47], [9.859, 2.978, 18.172], [0.299, 3.13, 20.028], [0.82, 6.608, 15.658], [6.897, 7.524, 16.811], [3.645, 1.244, 14.148], [7.174, 2.509, 17.009], [6.543, 8.522, 13.667], [4.493, 8.484, 17.436]]}, "structure_after_r2SCAN": {"cell_angstrom": [10.5, 10.5, 29.0], "elements": "O O O O Si O O Si Si Si O O Si O O O O Si Si O O O O O Si Si O Si O O O O O Si Si Si O Si Si Si Si O O O O O O Si O O O O O O O O O O Si Si Si O O Si O O Si O O O Si O O O O O Hf O O Hf O O O O Hf O O O O O O O Hf O Hf O Hf O O Hf O O Hf Hf Hf Hf O Hf Hf O O Hf O O Hf O O O O O O Hf Hf O Hf O O O O O Hf Hf Hf O O Hf O Hf O O Hf O O O Sc O O O O O O O Sc Sc C O Sc O Sc Sc O O O C O", "tags": "101101000001100010010001011001010111111110001101100101011110111010010001211112222122122111112211122211121112211212122121211121121212222212211222111111111111111111111", "positions_angstrom": [[0.012, 5.839, 10.603], [8.428, 9.501, 7.447], [1.311, 2.726, 9.559], [4.09, 5.986, 12.488], [6.46, 1.243, 5.97], [6.241, 9.775, 14.333], [7.334, 5.438, 5.687], [0.918, 10.482, 6.485], [5.293, 10.36, 8.215], [8.407, 6.592, 6.146], [3.147, 2.494, 6.054], [7.618, 4.388, 12.852], [6.46, 7.988, 11.004], [2.041, 4.934, 6.024], [6.105, 4.55, 7.937], [6.341, 0.931, 7.563], [5.355, 0.061, 9.793], [0.314, 2.493, 8.297], [7.405, 8.448, 8.142], [2.084, 1.5, 11.784], [0.814, 1.424, 7.207], [8.409, 8.034, 5.315], [5.873, 8.886, 7.754], [4.779, 5.256, 10.084], [0.693, 5.272, 6.891], [3.401, 0.986, 12.571], [4.836, 1.352, 11.878], [3.574, 0.929, 6.099], [9.287, 2.164, 8.69], [5.17, 2.709, 9.675], [3.861, 0.274, 7.574], [1.58, 10.203, 14.937], [2.281, 0.068, 5.587], [0.565, 9.559, 9.229], [4.058, 6.398, 10.948], [0.814, 0.904, 18.129], [9.781, 5.535, 13.084], [1.069, 6.578, 9.683], [8.661, 2.492, 10.181], [8.687, 4.83, 14.087], [2.289, 9.077, 13.934], [7.872, 6.982, 7.638], [10.147, 10.115, 5.536], [5.003, 0.852, 5.3], [7.37, 1.558, 10.653], [2.477, 6.488, 10.529], [0.218, 3.897, 7.556], [5.747, 1.47, 10.542], [1.228, 7.942, 13.546], [9.927, 5.966, 6.12], [1.153, 6.205, 8.119], [5.937, 7.65, 13.792], [7.592, 0.254, 5.31], [3.129, 9.864, 12.777], [3.555, 4.084, 8.064], [8.101, 3.989, 10.071], [4.886, 7.779, 10.619], [7.435, 5.66, 14.814], [1.056, 2.635, 11.176], [6.264, 4.364, 6.305], [3.408, 7.829, 16.444], [10.658, 10.794, 9.979], [0.688, 8.146, 9.885], [4.898, 4.13, 8.978], [9.896, 2.484, 11.308], [6.743, 2.852, 5.856], [3.355, 4.049, 6.438], [1.503, 3.964, 11.974], [0.94, 9.397, 7.689], [4.732, 4.597, 5.75], [8.635, 9.6, 5.838], [7.422, 8.46, 9.774], [4.327, 10.304, 21.579], [3.126, 5.069, 19.64], [9.092, 3.197, 14.642], [5.689, 3.806, 19.069], [0.229, 3.734, 16.312], [7.096, 1.558, 23.339], [1.798, 10.302, 21.373], [0.556, 3.304, 22.961], [7.095, 8.56, 23.35], [3.086, 8.404, 19.654], [7.095, 5.053, 23.345], [4.652, 5.058, 23.387], [2.595, 1.274, 15.774], [4.652, 8.552, 23.39], [4.331, 3.306, 21.574], [8.449, 8.541, 19.709], [8.226, 1.754, 19.586], [8.715, 4.772, 19.889], [7.699, 5.731, 17.901], [9.787, 7.223, 17.462], [5.8, 3.305, 22.968], [9.574, 10.304, 21.582], [3.904, 3.338, 18.952], [3.894, 3.146, 16.927], [7.578, 3.609, 18.605], [4.654, 1.557, 23.39], [7.047, 6.813, 21.39], [5.799, 10.304, 22.971], [0.418, 5.833, 19.428], [5.946, 10.218, 18.621], [5.57, 2.608, 15.523], [0.55, 6.805, 22.964], [3.925, 10.103, 18.99], [7.982, 10.376, 19.003], [3.732, 1.504, 19.698], [3.212, 8.555, 21.859], [5.795, 6.806, 22.971], [10.107, 10.334, 18.227], [9.402, 8.344, 15.31], [8.46, 8.556, 21.872], [1.791, 5.686, 14.594], [7.045, 10.306, 21.386], [8.099, 6.864, 16.277], [4.329, 6.807, 21.571], [9.908, 5.058, 23.392], [1.012, 2.078, 19.178], [1.849, 8.558, 23.337], [4.705, 0.867, 16.209], [9.576, 6.808, 21.578], [2.118, 6.623, 18.951], [6.024, 9.781, 16.465], [1.882, 7.699, 17.056], [3.215, 5.056, 21.856], [0.52, 1.523, 16.603], [7.891, 10.425, 16.935], [1.802, 3.307, 21.373], [1.62, 4.846, 17.247], [1.849, 5.052, 23.33], [3.14, 4.754, 15.681], [3.217, 1.555, 21.856], [8.463, 5.057, 21.871], [9.909, 1.556, 23.39], [9.578, 3.308, 21.578], [0.554, 10.302, 22.963], [2.324, 10.789, 17.778], [8.466, 1.556, 21.868], [1.849, 1.553, 23.327], [7.164, 2.086, 14.278], [9.037, 6.669, 19.16], [1.799, 6.811, 21.377], [9.906, 8.553, 23.394], [7.051, 3.311, 21.384], [1.285, 5.766, 12.578], [3.948, 6.332, 16.704], [9.07, 0.99, 14.553], [7.019, 6.593, 11.58], [3.404, 8.333, 14.912], [4.886, 4.301, 14.67], [9.705, 5.349, 15.526], [6.556, 9.136, 12.228], [8.626, 5.341, 11.291], [9.701, 10.178, 16.003], [8.409, 2.04, 14.469], [1.88, 3.095, 15.271], [5.964, 5.612, 13.295], [9.627, 3.519, 17.912], [0.117, 3.759, 19.704], [0.516, 7.07, 15.506], [6.55, 7.943, 16.552], [3.615, 1.593, 14.062], [6.922, 2.969, 16.815], [6.231, 8.825, 13.487], [4.213, 8.972, 17.256]]}, "run_times": ["melt and quench of 2 cells with the learned potential PET-MAD, 64 runs (165 atoms): 2,082 to 5,912 s each on 4 vCPUs (AMD EPYC, Intel Xeon).", "r²SCAN relaxation, 128 runs (165 atoms): 123 to 1,053 s each on 16 vCPUs (AMD EPYC, Intel Xeon).", "HSE06 single point, 4 runs (165 atoms): 531 to 640 s each on 16 vCPUs (AMD EPYC, Intel Xeon)."]}